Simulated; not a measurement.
{"formula": "Os2B3", "space_group": "P6_3/mmc", "property": "Seebeck coefficient against doping and temperature", "of": {"carriers": "electrons"}, "method": {"name": "Boltzmann equation at a constant relaxation time, on HSE06's bands with spin–orbit coupling, as our own script fitted them to its levels and r²SCAN's", "program": "The DFT code and BoltzTraP2 26.3.1", "known_error": "In our tests on five undoped semimetals at 300 K, it had the wrong sign in two, and missed the measured coefficients by 8 to 79 μV/K, while it gave another, Fe₂VAl, a false gap of about 1 eV. In later tests with the DFT code on ScAs and WSi₂, whose bands overlap by over 1 eV, it had the right signs, and missed their small coefficients by up to 7 μV/K. Our only test on a doped crystal whose bands overlap by over 0.1 eV in r²SCAN was Cu₃SbSe₄, which is really a semiconductor, and there it missed measured coefficients by up to 370 μV/K."}, "notes": ["Each mass is that of one parabolic band with as many electrons and the same conductivity or Seebeck coefficient. Those are of the electrons alone, and count the undoped crystal's own among them. The Seebeck mass is null where no such band was found.", "The values without an axis are for grains of all orientations side by side.", "While one sign of carrier conducts, the coefficient depends on how the relaxation time changes with energy, and not on its length. The second set of values has scattering in proportion to the density of states, which in doped crystals missed measurements by more, nearly always falling short, and sometimes had the wrong sign. Among undoped semimetals it had the measured sign in CoSi, NbP, NbAs, TaAs and ScAs, but on r²SCAN's bands not in Fe₂VAl.", "Doping only moves the Fermi level in the static crystal's bands, which is crude at 10²¹ per cm³. Phonon drag and polarons are left out, and whether the crystal can be so doped or so heated isn't calculated."], "caution": "Some of these results are doubtful; see the notes after them.", "structure": {"cell": {"a": 2.928, "c": 12.87}, "sites": [["Os", "4f", "1/3", "2/3", 0.6399], ["B", "2c", "1/3", "2/3", 0.25], ["B", "4f", "1/3", "2/3", 0.031]], "relaxed_in": "r²SCAN", "starting_structure": "a calculated one from the Materials Project"}, "values": {"seebeck_coefficient_microvolt_per_K": null}, "ground_state": {"method": "r²SCAN", "program": "dft", "energy_above_hull_meV_per_atom": 0, "magnetic_order": "none"}, "notes_on_the_results": {"notes": ["The interpolation misses further points by about 16 meV, which is more than our check allows. So the figures are only a guide, and aren't counted as this crystal's values.", "The bands are r²SCAN's, corrected by a fit to HSE06's own levels at 58 k-points. Near the edges the fit misses a point that is left out of it by about 20 meV, on average.", "The bands have an overlap of 3.20 eV, against an overlap of 2.69 eV in r²SCAN with spin–orbit coupling. A narrow gap or an overlap can change much with the method, and these results with it. HSE06 was made self-consistent on a thin k-mesh, which can widen a narrow gap by about 0.05 eV.", "Within 0.3 eV of their bottom, the conduction bands have minima at a point near k = (0.18, 0, 0.5) (one valley). Here k is in the reciprocal axes of the conventional cell. Near the valence band's top the fit misses one of HSE06's own levels by 41 meV. Valleys with a barrier of under 15 meV between them count as one.", "BoltzTraP2 interpolated the bands from 786 k-points that symmetry leaves distinct, and misses further points in and around the overlap by about 16 meV.", "If the real crystal has a gap, even HSE06 may leave it too narrow or closed, since the structure was relaxed without one, which can move the bonds that set it.", "The undoped crystal's own electrons and holes change the coefficient by 10 μV/K or more up to 10²¹ per cm³ at 300 K, up to 10²¹ at 600 K and up to 10²¹ at 900 K, and the second set's often at heavier doping and lower temperature too. Those values, of which some even have their sign reversed, hang on the overlap, and on giving electrons and holes the same relaxation time.", "The undoped values hang on the overlap, and the coefficient above all on the assumption that electrons and holes have the same relaxation time.", "No doping that was calculated gives the coefficient the carriers' own sign, so they have no power factor."]}, "run_times": {"this_property": ["r²SCAN+SOC single point with band energies, 10 runs (10 atoms, 784 k-points): from 7 s (bands at 16 k-points) to 21 s (bands at 126 k-points) on 16 vCPUs (AMD EPYC), summing to 2.5 min.", "Gaussian-process model of a hybrid's correction to the bands, 4 runs: 2 s each on 4 vCPUs (Intel Xeon), summing to 8 s.", "HSE06+SOC single point with band energies, 3 runs (10 atoms, 72 k-points, light settings): from 42 s to 58 s (both of those: bands at 13 k-points) on 16 vCPUs (AMD EPYC), summing to 2.5 min.", "BoltzTraP2, band interpolation and Boltzmann transport (10 atoms, 13 bands, 786 irreducible k-points): 65 s on 4 vCPUs (Intel Xeon).", "BoltzTraP2, band interpolation and search for valleys (10 atoms, 13 bands, 786 irreducible k-points): 44 s on 4 vCPUs (Intel Xeon).", "Together these used 88 vCPU-minutes."]}}